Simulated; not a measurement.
{"material": "amorphous B₀.₆Ga₀.₄O₁.₅ on GaP", "family": "amorphous insulators on silicon, germanium and other cubic channels", "design": {"channel": "GaP", "host": "B", "guest": "Ga", "share": 0.4, "nitrogen": 0}, "what": "one cell of amorphous B₀.₆Ga₀.₄O₁.₅", "formula": "Ga20B30O75", "method": "Quenched from the melt with the learned potential PET-MAD, which also gave the vibrations, and relaxed with its cell in r²SCAN (our DFT code). The gap with vibrations is from one snapshot, so its difference from the gap at rest is noisy. A gap is at Γ. It passes over one filled level for every 20 anions, and up to as many empty ones that are spread over fewer than ten atoms. The optical permittivity is from r²SCAN in VASP.", "check_against_measurements": {"summary": "This method failed its check, against internal photoemission from one group on 12 channels and photoemission from seven groups on silicon. Between channels, a change in the insulator's conduction edge over the channel's valence edge was 0.68 eV off (root mean square), where 0.5 was allowed and predicting no change gives 0.70. A change of insulator was 0.69 eV off for electrons, against 0.64, and 0.87 for holes, against 0.92. Without silica, both were about twice as far off as predicting no change. Against internal photoemission, the conduction edges of insulators other than silica lay 0.5 eV too low on silicon, on average, and 0.5 eV too high on germanium. Barriers for holes were 0.7 eV too high on average, and Al₂O₃'s and HfO₂'s on silicon 0.9 to 2.3 eV too high. Nine of the alloy channels weren't compared, SiGe among them. The channel's gap, which the barrier for electrons subtracts, is unchecked, as are the density, the permittivity and the bonds.", "properties": {}}, "caveats": ["By our own rule, a cell is partly crystallised if its cations' strongest Bragg peak is over half a perfect crystal's. Glassy ones have 0.15 to 0.4 of it, and some lie between.", "The hybrid's gaps of these glasses can miss those of real films by about 2 eV either way. Silica's is 9.9 eV against a measured 8.9 (Afanas'ev and Stesmans, 2000)."], "quench_ps": 14.7, "partly_crystallised": false, "density_g_cm3": 3.005, "optical_permittivity_zz": 2.501, "gap_ev": {"r2scan": 4.165, "hse06": 5.403, "dielectric_dependent_pbe0": 7.766, "dielectric_dependent_pbe0_with_vibrations": 7.187}, "cations": {"B": {"anions_around": 3.033, "median_bond_angstrom": 1.371}, "Ga": {"anions_around": 4.3, "median_bond_angstrom": 1.877}}, "largest_force_left_ev_angstrom": 0.062, "structure_from_learned_potential": {"lattice_angstrom": [[11.706, 0.0, 0.0], [0.0, 11.706, 0.0], [0.0, 0.0, 11.706]], "sites_fractional": [["Ga", 0.0186, 0.1113, 0.2102], ["O", 0.2712, 0.5425, 0.9604], ["O", 0.1707, 0.4821, 0.3407], ["O", 0.249, 0.0075, 0.7749], ["O", 0.4586, 0.4761, 0.9326], ["O", 0.9688, 0.6239, 0.2068], ["O", 0.7372, 0.3153, 0.6476], ["Ga", 0.5778, 0.4596, 0.4385], ["O", 0.7685, 0.6259, 0.1966], ["O", 0.6468, 0.4656, 0.7559], ["O", 0.5979, 0.8224, 0.4475], ["O", 0.189, 0.2488, 0.6815], ["O", 0.0308, 0.4058, 0.8437], ["O", 0.0763, 0.7086, 0.9225], ["B", 0.2546, 0.978, 0.5046], ["O", 0.9979, 0.8226, 0.7776], ["B", 0.4663, 0.1765, 0.7694], ["B", 0.4194, 0.2362, 0.2689], ["Ga", 0.8973, 0.9322, 0.7423], ["Ga", 0.597, 0.2141, 0.1036], ["O", 0.2329, 0.885, 0.4196], ["Ga", 0.5805, 0.6001, 0.693], ["Ga", 0.5601, 0.3745, 0.8577], ["B", 0.7185, 0.7395, 0.8213], ["Ga", 0.1018, 0.6084, 0.2822], ["Ga", 0.8389, 0.6194, 0.6379], ["B", 0.0088, 0.794, 0.8882], ["O", 0.9504, 0.8616, 0.974], ["O", 0.514, 0.8047, 0.6287], ["B", 0.2549, 0.7699, 0.4092], ["B", 0.0391, 0.3015, 0.8928], ["B", 0.5288, 0.0121, 0.9961], ["O", 0.3724, 0.849, 0.7698], ["O", 0.6685, 0.6798, 0.9055], ["Ga", 0.3688, 0.5634, 0.5018], ["Ga", 0.1037, 0.495, 0.4974], ["B", 0.9392, 0.1196, 0.8394], ["O", 0.0412, 0.629, 0.439], ["O", 0.5172, 0.5558, 0.5563], ["O", 0.2545, 0.4681, 0.5523], ["Ga", 0.4988, 0.4384, 0.0923], ["O", 0.7645, 0.9388, 0.4234], ["B", 0.6751, 0.8768, 0.3787], ["O", 0.7386, 0.5082, 0.5814], ["Ga", 0.6145, 0.7085, 0.0468], ["O", 0.524, 0.2748, 0.7498], ["B", 0.9479, 0.7215, 0.4484], ["O", 0.712, 0.6915, 0.7119], ["O", 0.494, 0.2998, 0.1947], ["O", 0.4234, 0.9496, 0.9743], ["Ga", 0.7652, 0.9427, 0.9554], ["B", 0.3921, 0.838, 0.0156], ["O", 0.5162, 0.0866, 0.0818], ["B", 0.5385, 0.0972, 0.5888], ["B", 0.1487, 0.1965, 0.0399], ["O", 0.8782, 0.9693, 0.5871], ["O", 0.6445, 0.1468, 0.5947], ["O", 0.5063, 0.0461, 0.4893], ["O", 0.7173, 0.8339, 0.0757], ["B", 0.9978, 0.4742, 0.7533], ["O", 0.6193, 0.9923, 0.9306], ["O", 0.6005, 0.3401, 0.0061], ["B", 0.7753, 0.9391, 0.5396], ["B", 0.9902, 0.2613, 0.4831], ["O", 0.5917, 0.5675, 0.1338], ["O", 0.9999, 0.8374, 0.4156], ["O", 0.4259, 0.4856, 0.375], ["O", 0.3264, 0.4521, 0.7848], ["B", 0.7136, 0.9054, 0.1695], ["B", 0.5968, 0.8467, 0.5623], ["O", 0.3129, 0.7047, 0.4807], ["O", 0.7735, 0.8424, 0.8288], ["O", 0.6601, 0.8677, 0.2641], ["O", 0.8482, 0.0441, 0.8569], ["O", 0.736, 0.2109, 0.1613], ["Ga", 0.1598, 0.7337, 0.0468], ["O", 0.2009, 0.7366, 0.3056], ["O", 0.076, 0.0219, 0.325], ["B", 0.4492, 0.7753, 0.7225], ["O", 0.3447, 0.474, 0.1402], ["Ga", 0.3058, 0.4252, 0.2935], ["O", 0.1368, 0.2741, 0.949], ["O", 0.3136, 0.2739, 0.2896], ["Ga", 0.1057, 0.8701, 0.2989], ["O", 0.5968, 0.3173, 0.4951], ["O", 0.411, 0.1624, 0.8696], ["O", 0.3092, 0.0692, 0.442], ["Ga", 0.1497, 0.1041, 0.6863], ["O", 0.4616, 0.141, 0.321], ["B", 0.4201, 0.0851, 0.4177], ["O", 0.3174, 0.9297, 0.5961], ["O", 0.4667, 0.0957, 0.6823], ["B", 0.3489, 0.4915, 0.8884], ["O", 0.187, 0.6018, 0.1294], ["O", 0.9003, 0.5331, 0.7519], ["B", 0.6577, 0.2615, 0.5767], ["O", 0.1405, 0.0164, 0.554], ["O", 0.8579, 0.6942, 0.3653], ["O", 0.6637, 0.4974, 0.3169], ["O", 0.0745, 0.842, 0.1387], ["O", 0.6868, 0.9077, 0.6089], ["O", 0.7595, 0.0097, 0.1452], ["O", 0.0947, 0.2232, 0.1388], ["O", 0.0108, 0.0736, 0.7579], ["B", 0.6761, 0.5613, 0.2242], ["B", 0.8689, 0.6473, 0.2607], ["O", 0.9039, 0.7297, 0.5601], ["B", 0.0035, 0.9103, 0.0692], ["B", 0.791, 0.1184, 0.1981], ["O", 0.078, 0.4793, 0.6659], ["B", 0.7144, 0.4275, 0.6623], ["O", 0.9662, 0.158, 0.4965], ["O", 0.4633, 0.6702, 0.7671], ["O", 0.9825, 0.0186, 0.0879], ["Ga", 0.2171, 0.3971, 0.6924], ["O", 0.2138, 0.1009, 0.0267], ["O", 0.2787, 0.8254, 0.0165], ["Ga", 0.3105, 0.0558, 0.9183], ["Ga", 0.0032, 0.9975, 0.4711], ["B", 0.2685, 0.5377, 0.0761], ["O", 0.4706, 0.7635, 0.0535], ["O", 0.0094, 0.3663, 0.471], ["B", 0.3147, 0.9303, 0.709], ["O", 0.9489, 0.2236, 0.8871], ["O", 0.877, 0.1258, 0.2721]]}, "structure_after_r2scan": {"lattice_angstrom": [[11.891, -0.279, 0.05], [-0.279, 11.721, 0.21], [0.05, 0.21, 11.581]], "sites_fractional": [["Ga", 0.9997, 0.0949, 0.2002], ["O", 0.2712, 0.5352, 0.9566], ["O", 0.1679, 0.4847, 0.338], ["O", 0.2475, 0.99, 0.7719], ["O", 0.4521, 0.464, 0.9357], ["O", 0.9671, 0.6237, 0.1987], ["O", 0.7323, 0.3197, 0.6563], ["Ga", 0.573, 0.4645, 0.4436], ["O", 0.7676, 0.6319, 0.1888], ["O", 0.6434, 0.465, 0.7648], ["O", 0.6019, 0.8201, 0.4512], ["O", 0.187, 0.2426, 0.6684], ["O", 0.0433, 0.4065, 0.8501], ["O", 0.0974, 0.7103, 0.9053], ["B", 0.2535, 0.9669, 0.5051], ["O", 0.9905, 0.8027, 0.7604], ["B", 0.4588, 0.1749, 0.7731], ["B", 0.4068, 0.2457, 0.278], ["Ga", 0.9055, 0.9252, 0.7434], ["Ga", 0.5911, 0.2283, 0.1294], ["O", 0.2318, 0.8828, 0.4134], ["Ga", 0.586, 0.6002, 0.6973], ["Ga", 0.5598, 0.3686, 0.8712], ["B", 0.7219, 0.7408, 0.8291], ["Ga", 0.0982, 0.6076, 0.2755], ["Ga", 0.8464, 0.6185, 0.649], ["B", 0.0282, 0.7909, 0.8699], ["O", 0.9898, 0.8728, 0.9459], ["O", 0.5173, 0.8129, 0.6354], ["B", 0.2552, 0.7696, 0.3994], ["B", 0.0499, 0.2957, 0.8848], ["B", 0.5285, 0.0362, 0.994], ["O", 0.3728, 0.8385, 0.7736], ["O", 0.6703, 0.6839, 0.9181], ["Ga", 0.3729, 0.5699, 0.5022], ["Ga", 0.103, 0.494, 0.4956], ["B", 0.9461, 0.1163, 0.828], ["O", 0.0378, 0.6234, 0.4335], ["O", 0.5183, 0.5626, 0.5596], ["O", 0.2543, 0.4729, 0.5498], ["Ga", 0.4932, 0.4472, 0.0968], ["O", 0.7731, 0.9326, 0.4196], ["B", 0.6815, 0.8709, 0.3784], ["O", 0.7373, 0.5152, 0.5914], ["Ga", 0.6192, 0.7214, 0.0574], ["O", 0.5308, 0.2674, 0.7643], ["B", 0.9484, 0.7153, 0.4427], ["O", 0.721, 0.6901, 0.7221], ["O", 0.4797, 0.3125, 0.2011], ["O", 0.432, 0.9591, 0.9751], ["Ga", 0.7464, 0.9614, 0.9371], ["B", 0.4027, 0.8455, 0.0185], ["O", 0.5138, 0.1045, 0.0814], ["B", 0.5327, 0.101, 0.5915], ["B", 0.1424, 0.175, 0.0239], ["O", 0.8864, 0.9611, 0.5839], ["O", 0.6387, 0.1505, 0.6011], ["O", 0.505, 0.0501, 0.4906], ["O", 0.7137, 0.8643, 0.0699], ["B", 0.0054, 0.4711, 0.7564], ["O", 0.6175, 0.0317, 0.9225], ["O", 0.6039, 0.3525, 0.0224], ["B", 0.7834, 0.9351, 0.5373], ["B", 0.9993, 0.2541, 0.4799], ["O", 0.586, 0.577, 0.142], ["O", 0.0029, 0.831, 0.4082], ["O", 0.4264, 0.4903, 0.3777], ["O", 0.3245, 0.441, 0.7847], ["B", 0.7106, 0.9244, 0.1718], ["B", 0.6017, 0.8489, 0.5652], ["O", 0.3185, 0.7062, 0.4664], ["O", 0.7729, 0.8484, 0.832], ["O", 0.6673, 0.8599, 0.2631], ["O", 0.8499, 0.0459, 0.8437], ["O", 0.7094, 0.2255, 0.2202], ["Ga", 0.1667, 0.7384, 0.0382], ["O", 0.199, 0.7383, 0.2969], ["O", 0.0739, 0.0189, 0.3156], ["B", 0.453, 0.772, 0.728], ["O", 0.3419, 0.4843, 0.1442], ["Ga", 0.3028, 0.4326, 0.2999], ["O", 0.146, 0.2568, 0.932], ["O", 0.3049, 0.2804, 0.3046], ["Ga", 0.1078, 0.8699, 0.2905], ["O", 0.5867, 0.325, 0.5111], ["O", 0.3917, 0.1598, 0.8672], ["O", 0.3088, 0.0655, 0.4488], ["Ga", 0.1572, 0.0941, 0.6807], ["O", 0.4524, 0.1499, 0.3236], ["B", 0.4175, 0.0865, 0.4221], ["O", 0.3138, 0.9121, 0.5952], ["O", 0.4553, 0.101, 0.6808], ["B", 0.3458, 0.4808, 0.8884], ["O", 0.1859, 0.6031, 0.1213], ["O", 0.9109, 0.5282, 0.758], ["B", 0.6509, 0.2669, 0.5881], ["O", 0.1422, 0.0001, 0.5549], ["O", 0.8597, 0.6891, 0.3586], ["O", 0.6645, 0.504, 0.3229], ["O", 0.0827, 0.8415, 0.1275], ["O", 0.6929, 0.9102, 0.6083], ["O", 0.7384, 0.0363, 0.1658], ["O", 0.0809, 0.2008, 0.1164], ["O", 0.0194, 0.0622, 0.7575], ["B", 0.6742, 0.5671, 0.2258], ["B", 0.8695, 0.6476, 0.2527], ["O", 0.9041, 0.7239, 0.5539], ["B", 0.0074, 0.9025, 0.0583], ["B", 0.7765, 0.1367, 0.2237], ["O", 0.0796, 0.471, 0.6635], ["B", 0.7106, 0.4304, 0.6711], ["O", 0.9845, 0.1481, 0.493], ["O", 0.4715, 0.6667, 0.7725], ["O", 0.9484, 0.9862, 0.0984], ["Ga", 0.2168, 0.3909, 0.6883], ["O", 0.1963, 0.0749, 0.0164], ["O", 0.2901, 0.8306, 0.0154], ["Ga", 0.3034, 0.038, 0.9171], ["Ga", 0.0104, 0.9874, 0.467], ["B", 0.2668, 0.5395, 0.0735], ["O", 0.4782, 0.7733, 0.0581], ["O", 0.0098, 0.3612, 0.471], ["B", 0.3127, 0.915, 0.7092], ["O", 0.9574, 0.2208, 0.8703], ["O", 0.878, 0.1439, 0.2719]]}, "run_times": ["r²SCAN and HSE06 on the channel's crystal in our DFT code (8 atoms): 15 s on 16 vCPUs (AMD EPYC).", "melt, quench and vibrations of the glass with PET-MAD, 6 runs (125 atoms): 2,158 to 3,386 s each on 4 vCPUs (AMD EPYC).", "r²SCAN relaxation of the glass in our DFT code, 6 runs (125 atoms): 205 to 811 s each on 16 vCPUs (AMD EPYC, Intel Xeon).", "levels of the glass in our DFT code, once with HSE06 and twice with dielectric-dependent PBE0, 6 runs (125 atoms): 286 to 542 s each on 16 vCPUs (AMD EPYC).", "melt and quench of the insulator on the channel with PET-MAD, 10 runs (250 atoms): 810 to 1,609 s each on 16 vCPUs (AMD EPYC, Intel Xeon).", "r²SCAN relaxation of the stack in our DFT code, 10 runs (250 atoms): 189 to 366 s each on 16 vCPUs (AMD EPYC, Intel Xeon)."]}